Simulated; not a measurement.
{"formula": "CeSi", "space_group": "Pnma", "property": "relaxed structure and ground state", "method": {"name": "AM05", "program": "VASP 6.6.1", "in_general": "The crystal is relaxed with density functional theory in VASP, a plane-wave PAW code, using AM05, a GGA functional, with spin. DFT starts from a learned potential's guess (PET-MAD or PET-OMat) where that lies near the starting structure, and from the starting structure too where the guess goes far. A few collinear magnetic orders are tried wherever a moment survives, and the relaxation keeps the starting symmetry unless such an order lowers it. All this is at 0 K, for perfectly ordered crystals, without zero-point energy, spin–orbit coupling, a Hubbard U or long-range dispersion forces. VASP gives the energies, forces and stresses, and our own optimiser moves the atoms and the cell, with the stress corrected for the finite cutoff."}, "notes": ["Ce's 4f electrons are in the valence. Functionals often place such levels poorly, and we haven't tested AM05 on them."], "caution": "Some of these results are doubtful; see the notes after them.", "values": {"volume_Å3_per_atom": 22.25, "density_g_per_cm3": 6.28, "formation_energy_eV_per_atom": -0.654, "band_gap_eV": 0.0, "magnetic_order": "ferromagnetic", "net_spin_moment_μB_per_formula_unit": 0.49, "largest_atomic_spin_moment_μB": 0.4}, "structure": {"cell": {"a": 8.098, "b": 3.834, "c": 5.734}, "sites": [["Ce", "4c", 0.1826, 0.25, 0.1162], ["Si", "4c", 0.0341, 0.25, 0.6235]], "relaxed_in": "AM05", "starting_structure": "a measured one from the Crystallography Open Database", "before_relaxation": {"space_group": "Pnma", "cell": {"a": 8.3, "b": 3.955, "c": 5.952}, "sites": [["Ce", "4c", 0.1794, 0.25, 0.113], ["Si", "4c", 0.0336, 0.25, 0.6205]]}}, "measured": ["Measured at an unlisted temperature: a = 8.300 Å, b = 3.955 Å and c = 5.952 Å (Schobinger-Papamantellos and Buschow, Journal of Magnetism and Magnetic Materials 130, 242, 1994; COD 1528027). The relaxed volume is 8.9% smaller. In the measured cell, the relaxed fractional coordinates put every atom within 0.04 Å of its measured place."], "notes_on_the_results": {"notes": ["Relaxed CeSi: space group Pnma, 8 atoms in the primitive cell, 22.25 Å³ per atom, 6.28 g/cm³", "Neighbours: Ce has 7 Si at 2.99 to 3.16 Å and 8 Ce (4 at 3.62, 2 at 3.77 and 2 at 3.83 Å). Si has 2 Si at 2.45 Å (103° apart) and 7 Ce at 2.99 to 3.16 Å.", "Formation energy: −0.654 eV per atom, from fcc Ce (space group Fm-3m) and Si (space group Fd-3m).", "Magnetism: undecided, since the lowest states are too close to rank with confidence. One has no moments, and the results here are for another, which is ferromagnetic, with a net moment of 0.49 μB per formula unit (μ₀M = 0.128 T). The moments within atomic spheres, whose radii are about 0.4 of each atom's shortest bond and so grow with it, are Ce 0.40 μB. DFT often gives a metal weak moments that the real one lacks, so these may not be real.", "This is the lowest state found from 14 collinear starts. On the structure relaxed from parallel spins, rougher runs with fewer k-points give the states these energies in meV per Ce, by the share of Ce–Ce pairs that are opposed: parallel, 0; half at 3.62 Å and none at 3.77 Å (0.2 μB on Ce), +1.9; half at 3.62 Å and all at 3.77 Å (0.2 μB on only half of the Ce), +2.2; no moments, +2.6. With each relaxed and with the full k-points, the best other state lies 1.5 meV per Ce higher.", "Band gap (AM05): none, so it is a metal. The density of states at the Fermi level, averaged over about 0.1 eV, is 2.77 per eV per atom. Its spin polarisation is 46%, in favour of the majority spin."]}, "run_times": {"this_calculation": ["VASP, AM05 single point, 13 runs (8 atoms): from 29 s (140 k-points, light settings) to 2.2 min (280 k-points, spin-polarised) on 16 vCPUs, summing to 18 min.", "VASP, AM05 single point, 8 runs (16 atoms, spin-polarised, light settings): from 2.2 min (64 k-points) to 5.2 min (72 k-points) on 32 vCPUs, summing to 29 min.", "The learned potential PET-OMat, finite-difference Hessian to precondition DFT's relaxation, 5 runs: from 7 s to 12 s (both of those: 8 atoms) on 4 vCPUs, summing to 49 s.", "VASP, AM05 relaxation, 2 runs (8 atoms): 2.6 min (120 k-points, 3 steps) and 6.0 min (108 k-points, spin-polarised, 5 steps) on 16 vCPUs (AMD EPYC).", "VASP, AM05 relaxation, 3 runs (16 atoms): from 5.4 min (60 k-points, 3 steps) to 24 min (72 k-points, spin-polarised, 7 steps) on 32 vCPUs, summing to 41 min.", "VASP, AM05 single point with band energies (8 atoms, 280 k-points, bands at 137 k-points, spin-polarised): 4.7 min on 16 vCPUs (AMD EPYC).", "Together these used 46 vCPU-hours."]}}